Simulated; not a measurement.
{"formula": "InNbF6", "space_group": "Fm-3m", "property": "band gap", "method": {"name": "HSE06, without phonons or spin–orbit coupling, but for the values that name the coupling", "program": "dft", "known_error": "We have no test on such crystals, and in our tests on other compounds of early transition metals HSE06 was usually wider than the measured gap, mostly an edge of absorption, by 0.4 to 1.0 eV."}, "values": {"band_gap_eV": 3.94, "gap_type": "direct", "valence_top_at": "L", "conduction_bottom_at": "L", "least_direct_gap_eV": 3.94, "band_gap_with_spin_orbit_eV": 3.9}, "structure": {"cell": {"a": 9.357}, "sites": [["In", "4a", 0, 0, 0], ["Nb", "4b", 0.5, 0.5, 0.5], ["F", "24e", 0.2963, 0, 0]], "relaxed_in": "r²SCAN", "starting_structure": "a calculated one from the Alexandria database"}, "ground_state": {"method": "r²SCAN", "program": "dft", "energy_above_hull_meV_per_atom": 32, "band_gap_eV": 3.18, "magnetic_order": "none"}, "notes_on_the_results": {"notes": ["The gap with spin–orbit coupling is HSE06's, less the 0.04 eV that the coupling takes from the gap in r²SCAN on this structure.", "The remaining notes are on the crystal's structure and ground state.", "The crystal lies 32 meV per atom above another structure of this formula, one from our own calculations in space group P2/c."]}, "run_times": {"this_property": ["HSE06 single point with band energies (8 atoms, 3×3×3 k-mesh, bands at 3 k-points): 11 s on 16 vCPUs (AMD EPYC).", "r²SCAN+SOC single point with band energies (8 atoms, 4×4×4 k-mesh, with a search for the band edges over many further k-points): 8 s on 16 vCPUs (AMD EPYC).", "Together these used 5.1 vCPU-minutes.", "Of these, the runs added for a study of the band edges with spin–orbit coupling (methods run: r²SCAN+SOC) used 2.1 vCPU-minutes.", "A calculation may also rest on runs that weren't added for it."]}}